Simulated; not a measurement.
{"formula": "SrNiZn11", "space_group": "C2/m", "property": "relaxed structure and formation energy", "method": {"name": "r²SCAN", "program": "dft", "known_error": "On alloys and other crystals with few anions or none in our tests, it missed measured formation enthalpies by 0.05 eV per atom and volumes by 1.5% on average. Its competing phases and elements may have used any of our builds. Put on one zero, their energies agreed within 0.13 meV per atom in nine of ten, but about one magnetic run in fifty ended in another state."}, "notes": ["A learned potential took the relaxation's first steps, and DFT finished it. No distortion of lower symmetry was looked for, except any that an order of spins or orbitals brings, so the crystal may be unstable against one.", "The hull is built from a list of measured and predicted phases of these elements, in the same method. Most of those were relaxed by a learned potential and then loosely by DFT, which in a few left the potential's cell as it was.", "In our tests the cohesive energies of 22 transition metals missed by 0.4 eV per atom on average, and a compound carries its elements' errors in proportion.", "The states at the Fermi level are averaged over about 0.1 eV.", "A label such as Zn1 counts that element's sites, in the structure's order.", "The formation energy is relative to fcc Sr (ferromagnetic in r²SCAN, unlike the real metal; the moments lower that metal by about 8 meV per Sr atom), ferromagnetic fcc Ni and hcp Zn.", "Our list of phases has no other structure of this formula, so none was compared."], "values": {"formation_energy_eV_per_atom": -0.164, "energy_above_hull_meV_per_atom": 67, "cohesive_energy_eV_per_atom": 1.91, "band_gap_eV": 0.0, "states_at_fermi_level_per_eV_per_atom": 0.39, "unenhanced_sommerfeld_coefficient_mJ_per_K2_per_mol_of_atoms": 0.92, "density_g_per_cm3": 7.17, "volume_Å3_per_atom": 15.42, "magnetic_order": "none", "dimensions_of_bonding": 3, "is_polar": false, "nearest_neighbours_Å": {"Ni–Zn": 2.5, "Zn–Zn": 2.5, "Sr–Zn": 3.18}, "neighbours": {"Sr": "18 Zn at 3.18 to 3.41 Å and 2 Ni at 3.42 Å", "Ni": "10 Zn (2 at 2.50, 4 at 2.51 and 4 at 2.65 Å) and 2 Sr at 3.42 Å [icosahedron]", "Zn1": "2 Ni at 2.50 Å, 8 Zn (4 at 2.56 and 4 at 2.70 Å) and 2 Sr at 3.41 Å [icosahedron]", "Zn2": "10 Zn at 2.50 to 2.82 Å and 2 Sr at 3.39 Å [icosahedron]", "Zn3": "1 Ni at 2.51 Å, 9 Zn at 2.56 to 2.97 Å and 2 Sr at 3.21 and 3.26 Å [distorted icosahedron]", "Zn4": "12 Zn at 2.61 to 3.16 Å, 1 Ni at 2.65 Å and 1 Sr at 3.18 Å"}, "lowest_mixture_of_other_formulas": [{"formula": "Sr4Zn51", "space_group": "R-3", "share_of_atoms": 0.682, "formation_energy_eV_per_atom": -0.219, "structure_is_from": "the Materials Project"}, {"formula": "SrZn5", "space_group": "Pnma", "share_of_atoms": 0.164, "formation_energy_eV_per_atom": -0.26, "structure_is_from": "the Materials Project"}, {"formula": "NiZn", "space_group": "P4/mmm", "share_of_atoms": 0.154, "formation_energy_eV_per_atom": -0.254, "structure_is_from": "the Materials Project"}], "energy_above_that_mixture_meV_per_atom": 67}, "structure": {"cell": {"a": 4.999, "b": 12.623, "c": 6.81, "beta": 111.09}, "sites": [["Sr", "2a", 0, 0, 0], ["Ni", "2d", 0, 0.5, 0.5], ["Zn", "2c", 0, 0, 0.5], ["Zn", "4e", 0.25, 0.25, 0], ["Zn", "8j", 0.1089, 0.3876, 0.2337], ["Zn", "8j", 0.1937, 0.1739, 0.3612]], "relaxed_in": "r²SCAN", "before_relaxation": {"source": "a calculated one from the Alexandria database", "space_group": "C2/m", "cell": {"a": 5.017, "b": 12.86, "c": 6.946, "beta": 110.18}, "sites": [["Sr", "2a", 0, 0, 0], ["Ni", "2d", 0, 0.5, 0.5], ["Zn", "2c", 0, 0, 0.5], ["Zn", "4e", 0.25, 0.25, 0], ["Zn", "8j", 0.1074, 0.389, 0.2322], ["Zn", "8j", 0.1903, 0.1727, 0.3617]]}}, "notes_on_the_results": {"notes": ["No lower state came from starting with parallel or opposed spins."]}, "run_times": {"relaxation_and_ground_state": ["The learned potential PET-OMat, first guess at the structure, which DFT may not use (13 atoms): 7 s on 4 vCPUs (Intel Xeon).", "r²SCAN single point, 2 runs (13 atoms): 25 s (192 k-points, light settings) and 26 s (48 k-points, spin-polarised) on 4 vCPUs (Intel Xeon).", "r²SCAN single point, 8 runs: from 12 s (13 atoms, 192 k-points, spin-polarised, light settings) to 36 s (26 atoms, 96 k-points, spin-polarised, light settings) on 16 vCPUs, summing to 3.0 min.", "r²SCAN relaxation, 2 runs (13 atoms, 6 steps): 20 s (192 k-points) and 27 s (450 k-points) on 16 vCPUs (Intel Xeon).", "r²SCAN single point with band energies (13 atoms, 240 k-points, bands at 338 k-points): 22 s on 16 vCPUs (Intel Xeon).", "Together these used 69 vCPU-minutes."]}}